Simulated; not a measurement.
{"formula": "SrLa(BO3)2", "space_group": "C2/c", "property": "magnetic ground state among collinear orders", "method": {"name": "r²SCAN", "program": "dft", "known_error": "On oxides and halides that come out as metals without a U in our tests, it told rightly whether a magnet has a net moment or is an antiferromagnet in 25 of 44, and gave moments to 32 of 38 that have no magnetic order. Its competing phases and elements may have used any of our builds. Put on one zero, their energies agreed within 0.13 meV per atom in nine of ten, but about one magnetic run in fifty ended in another state."}, "notes": ["The moments are spins alone, and a site's is that within a sphere whose radius is about 0.4 of its atom's shortest bond.", "A label such as O1 counts that element's sites, in the structure's order.", "r²SCAN can give a metal moments that are too large, or that the real one lacks, and can choose the wrong order."], "caution": "Some of these results are doubtful; see the notes after them.", "structure": {"cell": {"a": 8.882, "b": 9.694, "c": 6.86, "beta": 110.92}, "sites": [["Sr", "4e", 0, 0.1587, 0.25], ["La", "4e", 0, 0.6078, 0.25], ["B", "8f", 0.2458, 0.1041, 0.7236], ["O", "8f", 0.1027, 0.3852, 0.1282], ["O", "8f", 0.1525, 0.2175, 0.648], ["O", "8f", 0.1937, 0.0212, 0.1334]], "relaxed_in": "r²SCAN", "starting_structure": "a calculated one from the Alexandria database"}, "values": {"magnetic_order": "antiferromagnetic", "kind_of_order_is_decided_in_this_method": false, "net_moment_μB_per_formula_unit": 0.0, "site_moments_μB": {"O1": [0.03, -0.03], "O2": [0.13, -0.13], "O3": [0.15, -0.15]}, "list_of_orders": [{"order": "parallel spins", "energy_meV_per_magnetic_atom": 0}, {"order": "spins opposed in none of the O3–O3 pairs at 3.07 Å, all at 3.46 Å, all at 5.08 Å and none at 5.22 Å", "energy_meV_per_magnetic_atom": 2.8}, {"order": "the ground state's order (spins opposed in all of the O3–O3 pairs at 3.07 Å, all at 3.46 Å, none at 5.08 Å and none at 5.22 Å)", "energy_meV_per_magnetic_atom": 5.9}, {"order": "spins opposed in none of the O3–O3 pairs at 3.07 Å, none at 3.46 Å, none at 5.08 Å and all at 5.22 Å", "energy_meV_per_magnetic_atom": 6.4}]}, "ground_state": {"method": "r²SCAN", "program": "dft", "energy_above_hull_meV_per_atom": 122}, "notes_on_the_results": {"notes": ["By their coarse meshes of k-points, the list's energies can be several meV off.", "The magnetic order is undecided, since the lowest states are too close to rank with confidence. One of them has a net moment of 1.0 μB per formula unit, and the values are for another. Spins are parallel out to 3.01 Å, and opposed in all of the O2–O2 pairs at 3.17 Å and in all of the O3–O3 pairs at 3.30 Å. The spins form (001) layers 1.4 to 1.8 Å apart, two up and two down.", "This is the lowest state found from ten collinear starts. The list's distances and energies, per magnetic atom, are from rougher runs with fewer k-points, on the structure relaxed from parallel spins. With the two compared states relaxed and with the full k-points, this state lies 0.2 meV per magnetic atom below parallel spins. The list leaves out further states, from +6.7 up. The atoms that count as magnetic here are 2/3 of the O.", "The crystal's carriers and moments are those of holes in its anions' p bands. A functional without exact exchange spreads such holes too far, and so can a hybrid on the same symmetric structure. A real crystal would probably trap them, on single anions or in bonds between two, and not be a magnetic metal."]}}